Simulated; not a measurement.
{"formula": "Ce3Sn", "space_group": "Pm-3m", "property": "optical response and colour of a metal", "method": {"name": "r²SCAN", "program": "dft", "known_error": "In our tests on 21 metals, its reflectance near 633 nm missed the measured one by 4 percentage points in the median, but by 19 to 28 in copper, TiN and AuAl₂, and in an earlier test by 38 in VN."}, "notes": ["The spectrum is that of independent particles, without local fields or spin–orbit coupling. The free electrons' damping isn't calculated, but taken as 0.1 eV. The transitions between bands are smeared by 0.1 eV, and their lifetimes, which would smooth peaks and dips, are left out.", "A reflectance is a flat surface's at normal incidence, and the colour is that of its mirror reflection in daylight. They and ε are means over polarisations. The film is free-standing and has that mean ε, and the sunlight is AM1.5G. The sphere is far smaller than the wavelength, and a value for a range is a mean over photon energy.", "These are the figures of the magnetic order that is given, and can change much with that order. The plasma energy and colour can be far off if the moments are false. Correlation, which makes the electrons of a narrow f band heavier, is left out, so the real plasma energies are probably lower. r²SCAN misplaces the f levels of Ce, so the transitions from or to them are unreliable.", "The lowest plasmon is taken as the first energy at which ε₁ rises through zero with an ε₂ under 2, or under 5 if that zero is sharp. The strongest peak of energy loss can lie far higher. Over 8 eV ε₁ often grazes zero, so the plasmon can be many eV wide, and another zero could have counted. Its energy hasn't been tested against measurement.", "The remaining notes are on the crystal's structure and ground state.", "r²SCAN leaves the 4f electron of trivalent Ce at the Fermi level, which can make an insulator a metal. A partly filled 4f shell has several states in r²SCAN, and a calculation can end in one that is up to 0.1 eV per atom above the lowest.", "r²SCAN can give a metal moments that are too large, or that the real one lacks, and can choose the wrong order."], "structure": {"cell": {"a": 4.874}, "sites": [["Ce", "3c", 0, 0.5, 0.5], ["Sn", "1a", 0, 0, 0]], "relaxed_in": "r²SCAN", "starting_structure": "a measured one from the Crystallography Open Database"}, "values": {"unscreened_plasma_energy_of_free_electrons_eV": 2.68, "lowest_plasmon_eV": 10.76, "interband_onset_eV": null, "reflectance_percent": {"450 nm": 55, "550 nm": 57, "633 nm": 56, "650 nm": 57}, "permittivity_at_633_nm": {"ε1": -1.4, "ε2": 21}, "interband_ε2": {"0.5 eV": 78, "0.75 eV": 55, "1 eV": 48, "1.25 eV": 40, "1.5 eV": 25, "2 eV": 21, "3 eV": 12, "5 eV": 7.7}, "plasmonic_quality_−ε1/ε2_at_633_nm": 0.07, "colour_CIELAB": {"L*": 80, "a*": -2, "b*": 2, "C*": 2}, "sunlight_absorbed_by_an_opaque_piece_percent": 40, "daylight_through_a_10_nm_film_percent": 21, "absorption_of_a_small_sphere_in_water_um2_per_um3": {"400 to 700 nm": 16, "700 to 1350 nm": 4.6}, "mean_interband_ε2_from_800_to_2500_nm": 47}, "ground_state": {"method": "r²SCAN", "program": "dft", "energy_above_hull_meV_per_atom": 0, "magnetic_order": "ferromagnetic"}, "notes_on_the_results": {"notes": ["The mean ε₁ first rises through zero at 0.27 eV, but with an ε₂ of 102 that is too damped to count as a plasmon. The lowest zero that is sharp, or has little loss, is the plasmon at 10.76 eV.", "Up to 8 eV, the mean ε₂ of the transitions between bands has a local peak of 8.6 at 5.7 eV. It is already over 1 at 0.3 eV, the lowest energy that is looked at, so no onset is given. A clear window, in which it stays under 1 just above the plasmon, is looked for only where the plasmon lies under 5 eV.", "The absorption of a small sphere of it in water has no strong, clear peak between 0.5 and 5 eV, but rises to 69 μm² per μm³ by 5 eV. The sphere's plasmon needs ε₁ near −3.5 and a small ε₂."]}, "run_times": {"this_property": ["r²SCAN single point with independent-particle optics (4 atoms, 2,048 k-points, 68 empty bands, spin-polarised): 7.7 min on 4 vCPUs (AMD EPYC)."]}}